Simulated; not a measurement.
{"formula": "SrZnB2O5", "space_group": "C2", "property": "spin–orbit splittings at the band edges", "method": {"name": "r²SCAN with spin–orbit coupling", "program": "dft", "known_error": "In our tests on 11 semiconductors with no atom heavier than tellurium, r²SCAN's split-off energies were typically 5% under the measured ones (in Carrier and Wei, arXiv:cond-mat/0403409), while its gaps are usually too narrow, and its spin splittings have had only one test against measurement (Sakano et al., arXiv:1205.3005)."}, "notes": ["The bands, and so the gap, were made self-consistent with spin–orbit coupling, with no atom moved.", "Coordinates of k are in the reciprocal axes of the conventional cell.", "The remaining notes are on the crystal's structure and ground state.", "The gap in r²SCAN is typically 20 to 30% too narrow, by our tests."], "values": {"r²SCAN_gap_without_the_coupling_eV": 4.26, "r²SCAN_gap_with_the_coupling_eV": 4.25, "valence_top_at": "near k = (0.67, 0, −0.29)", "conduction_bottom_at": "Γ", "valence_spin_splitting_meV": 17, "conduction_spin_splitting_meV": 0, "conduction_spin_splitting_coefficient_α_eV_Å": "under 0.05"}, "structure": {"cell": {"a": 6.214, "b": 9.062, "c": 3.816, "beta": 98.05}, "sites": [["Sr", "2a", 0, 0, 0], ["Zn", "2b", 0, 0.4157, 0.5], ["B", "4c", 0.1789, 0.7046, 0.3702], ["O", "2b", 0, 0.7716, 0.5], ["O", "4c", 0.1991, 0.2922, 0.8123], ["O", "4c", 0.226, 0.5591, 0.4235]], "relaxed_in": "r²SCAN", "starting_structure": "a calculated one, made by putting other elements into a structure from the Materials Project or the Crystallography Open Database and relaxing it with the learned potential PET-OMat"}, "ground_state": {"method": "r²SCAN", "program": "dft", "energy_above_hull_meV_per_atom": 23, "magnetic_order": "none"}, "notes_on_the_results": {"notes": ["Without the coupling, neither edge is a threefold level that lies clear of the other bands, so no split-off energy is given.", "Spins at the valence edge: the band's two branches lie 17 meV apart, with their spins roughly along [1 0 −3]. The edge is a valley away from the k-points at which time reversal makes them meet, so it has no linear coefficient.", "Spins at the conduction edge: the band's two branches lie within 1 meV of each other. Near Γ they have no splitting that is linear in k, or one with a coefficient under 0.05 eV Å."]}, "run_times": {"this_property": ["r²SCAN+SOC single point with band energies (9 atoms, 96 k-points, with a search for the band edges over many further k-points): 13 s on 16 vCPUs (AMD EPYC)."]}}